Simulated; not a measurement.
{"formula": "AgGaTe2", "space_group": "I-42d", "property": "surface energy and band edges", "of": {"face": "(1 0 1)", "terminations": ["Te, with Ga at 0.60 Å beneath it as cut", "Ag, with Te at 0.70 Å beneath it as cut"]}, "method": {"name": "r²SCAN+rVV10 on a slab, with HSE06 for the band edges that are marked so", "program": "dft", "known_error": "In our tests on ten faces, ionisation energies were on average 0.4 eV off in HSE06 and 0.8 in r²SCAN, and up to 1.1 and 1.7 too low (MgO), and seven faces' affinities 0.3 and 0.4 eV off on average, and up to 0.9 and 1.2; the surface energy is untested."}, "notes": ["The cut breaks 7.0 Ag–Te (2.77 Å) and 2.3 Ga–Te (2.63 Å) bonds per nm², for the two new faces together.", "The slab's two sides differ, so its energy and stress are their means, and any pair of numbers is in the order of the terminations.", "The slab is bare and stoichiometric. A learned potential (PET-OMat) chose its cut and starting positions, from which r²SCAN+rVV10 relaxed it, with its middle held. A reconstruction may have been missed.", "The remaining notes are on the crystal's structure and ground state.", "r²SCAN+rVV10 puts Cu's and Ag's filled d levels too high, so such a compound's gap is typically 0.6 to 1.1 eV too narrow, and can close.", "With spin–orbit coupling a gap in r²SCAN+rVV10 is usually too narrow, so it needn't be nearer the real one than the gap without."], "caution": "Some of these results are doubtful; see the notes after them.", "values": {"mean_surface_energy_J_per_m2": 0.43, "ionisation_energy_eV": [5.16, 5.02], "electron_affinity_eV": [4.39, 4.25], "ionisation_energy_hse06_eV": [5.42, 5.26], "electron_affinity_hse06_eV": [4.18, 4.02], "mean_tensile_surface_stress_averaged_over_directions_N_per_m": 0.1, "outer_atoms_move_out_from_slab_middle_A": [{"Te": -0.09}, {"Ag": -1.03}]}, "structure": {"cell": {"a": 6.327, "c": 12.05}, "sites": [["Ag", "4a", 0, 0, 0], ["Ga", "4b", 0, 0, 0.5], ["Te", "8d", 0.2684, 0.25, 0.125]], "relaxed_in": "r²SCAN+rVV10", "starting_structure": "a measured one from the Crystallography Open Database", "slab": {"atoms": 32, "thickness_A": 22.4, "surface_cell": {"a": 6.33, "b": 7.5, "gamma": 114.9}}}, "ground_state": {"method": "r²SCAN+rVV10", "program": "dft", "energy_above_hull_meV_per_atom": 0, "magnetic_order": "none"}, "notes_on_the_results": {"notes": ["Relaxing forms new Ag–Ag bonds of 2.94 Å.", "It moves Ag atoms by up to 1.3 Å, so the values are of a face that has rearranged, and may no longer end as it was cut.", "The values leave out spin–orbit coupling, which takes the crystal's gap from 0.78 to 0.60 eV, and can move both band edges.", "The remaining notes are on the crystal's structure and ground state.", "Learned potentials relaxed some other structures of this formula and put them higher, and DFT didn't calculate them, so one may still be lower."]}, "run_times": {"this_property": ["The learned potential PET-OMat, first guess at the structure, which DFT may not use (8 atoms): 10 s on 4 vCPUs (AMD EPYC).", "The learned potential PET-OMat, screening and relaxations of candidate slabs, 3 runs (at most 128 atoms): from 48 s (1 face) to 4.2 min (13 faces) on 16 vCPUs (AMD EPYC), summing to 6.5 min.", "r²SCAN+rVV10 relaxation in a fixed cell, 6 runs (cell with vacuum): from 99 s (24 atoms, 9 k-points, 5 steps) to 28 min (48 atoms, 8 k-points, 7 steps) on 16 vCPUs, summing to 62 min.", "r²SCAN+rVV10 single point, 14 runs: from 31 s (24 atoms, 9 k-points, cell with vacuum) to 14 min (32 atoms, 81 k-points, cell with vacuum) on 16 vCPUs, summing to 37 min.", "r²SCAN+rVV10 single point, 3 runs (8 atoms): from 18 s (128 k-points) to 28 s (120 k-points) on 4 vCPUs (AMD EPYC), summing to 70 s.", "r²SCAN+rVV10 single point with band energies, 3 runs (cell with vacuum): from 2.3 min (32 atoms, 20 k-points, bands at 20 k-points) to 22 min (64 atoms, 15 k-points, bands at 17 k-points) on 16 vCPUs, summing to 32 min.", "r²SCAN+rVV10 single point with band energies (8 atoms, 75 k-points, bands at 1 k-point): 14 s on 4 vCPUs (AMD EPYC).", "HSE06 single point with band energies (8 atoms, 75 k-points, bands at 1 k-point): 34 s on 16 vCPUs (AMD EPYC).", "HSE06 single point, 3 runs: from 34 s (8 atoms, 75 k-points) to 20 min (24 atoms, 9 k-points, cell with vacuum) on 16 vCPUs, summing to 36 min.", "HSE06 single point (48 atoms, 6 k-points, cell with vacuum): 35 min on 32 vCPUs (AMD EPYC).", "Together these used 65 vCPU-hours.", "These runs were for 4 cuts of its faces together."]}}